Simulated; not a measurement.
{"formula": "DyMoO4F", "space_group": "P2_1/c", "property": "elastic stiffness", "method": {"name": "r²SCAN, from the stresses under strains of about 1% with the atoms relaxed, at 0 K", "program": "our DFT code", "known_error": "In our tests of r²SCAN on semiconductors and insulators without moments, the bulk modulus was typically 6% from the measured one (167 crystals), and the shear modulus 4%, mostly too high (57)."}, "notes": ["The constants are the independent ones, in Voigt's notation, with x along a and y in the plane of a and b.", "The first three moduli are a polycrystal's, as Hill's means of Reuss's and Voigt's bounds, and they give the sound speeds and the Debye temperature. The hydrostatic bulk modulus is a single crystal's, in the limit of zero pressure. The minimum conductivity is Cahill's estimate of what vibrations alone would carry in the same solid fully disordered, at high temperature, and isn't the crystal's.", "An elastically stable crystal can still have unstable vibrations.", "With 4f held in the core, any softening from those electrons' order or their response to a strain is left out. In our tests on 19 such crystals of trivalent lanthanides, eight of them elements, the bulk modulus was typically 4% from the measured one.", "The remaining notes are on the crystal's structure and ground state.", "Dy is calculated as trivalent, with its 4f electrons held in the core, so their moment and levels are left out. Its PAW file is pslibrary's, regenerated with an added f projector that was set by agreement with VASP.", "The gap in r²SCAN is usually too narrow, but the 4f levels that are left out, above all Pr's and Tb's, can really lie inside a wide gap, and make the real one narrower still."], "structure": {"cell": {"a": 5.197, "b": 12.27, "c": 6.642, "beta": 113.11}, "sites": [["Dy", "4e", 0.1386, 0.0513, 0.3003], ["Mo", "4e", 0.4221, 0.1434, 0.8707], ["O", "4e", 0.1922, 0.0655, 0.9618], ["O", "4e", 0.2627, 0.6535, 0.4064], ["O", "4e", 0.308, 0.2234, 0.2939], ["O", "4e", 0.4959, 0.0692, 0.6638], ["F", "4e", 0.0443, 0.5986, 0.9622]], "relaxed_in": "r²SCAN", "starting_structure": "a calculated one from the Materials Project"}, "values": {"bulk_modulus_GPa": 93.9, "shear_modulus_GPa": 41.3, "young_modulus_GPa": 108, "poisson_ratio": 0.31, "elastically_stable": true, "elastic_constants_GPa": {"C11": 151, "C12": 69.1, "C13": 64.4, "C22": 148, "C23": 60.0, "C33": 161, "C44": 37.3, "C55": 43.1, "C66": 40.2, "C15": -2.8, "C25": 4.1, "C35": -12.5, "C46": 4.7}, "density_g_per_cm3": 5.82, "hydrostatic_bulk_modulus_GPa": 93.7, "bulk_modulus_bounds_GPa": [93.7, 94.1], "shear_modulus_bounds_GPa": [40.7, 41.9], "universal_anisotropy_index": 0.14, "bulk_over_shear_modulus": 2.27, "young_moduli_along_x_y_z_GPa": [109, 108, 122], "linear_compressibilities_along_x_y_z_per_TPa": [3.45, 3.7, 3.52], "longitudinal_sound_speed_km_per_s": 5.06, "transverse_sound_speed_km_per_s": 2.66, "mean_sound_speed_km_per_s": 2.98, "debye_temperature_K": 369, "minimum_lattice_thermal_conductivity_W_per_m_K": 1.0}, "ground_state": {"method": "r²SCAN", "program": "our DFT code", "energy_above_hull_meV_per_atom": 0, "magnetic_order_without_4f_moments": "none"}, "run_times": {"this_property": ["Our DFT code, r²SCAN relaxation in a fixed cell for the elastic constants, 9 runs (28 atoms, 48 k-points): from 23 s (4 steps) to 35 s (6 steps) on 16 vCPUs (AMD EPYC), summing to 4.5 min."]}}